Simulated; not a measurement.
{"formula": "ZrCo4Ag", "space_group": "F-43m", "property": "optical response and colour of a metal", "method": {"name": "r²SCAN", "program": "dft", "known_error": "In our tests on 21 metals, its reflectance near 633 nm missed the measured one by 4 percentage points in the median, but by 19 to 28 in copper, TiN and AuAl₂, and in an earlier test by 38 in VN."}, "notes": ["The spectrum is that of independent particles, without local fields or spin–orbit coupling. The free electrons' damping isn't calculated, but taken as 0.1 eV. The transitions between bands are smeared by 0.1 eV, and their lifetimes, which would smooth peaks and dips, are left out.", "A reflectance is a flat surface's at normal incidence, and the colour is that of its mirror reflection in daylight. They and ε are means over polarisations. The film is free-standing and has that mean ε, and the sunlight is AM1.5G. The sphere is far smaller than the wavelength, and a value for a range is a mean over photon energy. The dip is the lowest clear local minimum from 390 to 750 nm, and its place is only rough.", "These are the figures of the magnetic order that is given, and can change much with that order. The plasma energy and colour can be far off if the moments are false.", "The lowest plasmon is taken as the first energy at which ε₁ rises through zero with an ε₂ under 2, or under 5 if that zero is sharp.", "The remaining notes are on the crystal's structure and ground state.", "r²SCAN puts the magnetic metals Cr, Fe and Co too low in energy beside many of their compounds, so one that has been made can seem unstable, most of all where that element is among its competing phases.", "r²SCAN can give a metal moments that are too large, or that the real one lacks, and can choose the wrong order."], "structure": {"cell": {"a": 6.858}, "sites": [["Zr", "4a", 0, 0, 0], ["Co", "16e", 0.6257, 0.6257, 0.6257], ["Ag", "4c", 0.25, 0.25, 0.25]], "relaxed_in": "r²SCAN", "starting_structure": "a calculated one from the Alexandria database"}, "values": {"unscreened_plasma_energy_of_free_electrons_eV": 3.89, "lowest_plasmon_eV": null, "interband_onset_eV": null, "reflectance_percent": {"450 nm": 56, "550 nm": 56, "633 nm": 60, "650 nm": 61}, "permittivity_at_633_nm": {"ε1": -5.2, "ε2": 21}, "dip_in_reflectance": {"wavelength_nm": 400, "reflectance_percent": 50}, "interband_ε2": {"0.5 eV": 60, "0.75 eV": 64, "1 eV": 59, "1.25 eV": 29, "1.5 eV": 37, "2 eV": 21, "3 eV": 14, "5 eV": 8.3}, "plasmonic_quality_−ε1/ε2_at_633_nm": 0.24, "colour_CIELAB": {"L*": 80, "a*": 2, "b*": 1, "C*": 2}, "sunlight_absorbed_by_an_opaque_piece_percent": 38, "daylight_through_a_10_nm_film_percent": 22, "absorption_of_a_small_sphere_in_water_um2_per_um3": {"400 to 700 nm": 15, "700 to 1350 nm": 3.9}, "mean_interband_ε2_from_800_to_2500_nm": 48}, "ground_state": {"method": "r²SCAN", "program": "dft", "energy_above_hull_meV_per_atom": 80, "magnetic_order": "ferromagnetic"}, "notes_on_the_results": {"notes": ["The mean ε₁ first rises through zero at 0.60 eV, but with an ε₂ of 60 that is too damped to count as a plasmon. The mean ε has no plasmon up to 24 eV.", "The mean ε₂ of the transitions between bands is already over 1 at 0.3 eV, the lowest energy that is looked at, so no onset is given.", "The absorption of a small sphere of it in water has no strong, clear peak between 0.5 and 5 eV, but rises to 64 μm² per μm³ by 5 eV. The sphere's plasmon needs ε₁ near −3.5 and a small ε₂."]}, "run_times": {"this_property": ["r²SCAN single point with independent-particle optics (6 atoms, 10×10×10 k-mesh, 104 bands, k·p interpolation between the k-points, spin-polarised): 2.5 min on 4 vCPUs (AMD EPYC)."]}}